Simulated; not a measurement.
{"formula": "BaIr2SnSb", "space_group": "P2_1/m", "property": "plasma frequency and Fermi velocity", "method": {"name": "r²SCAN", "program": "The DFT code and BoltzTraP2 26.3.1", "known_error": "In our tests on 28 metals, its plasma frequencies missed the measured ones by 13% in the median and were mostly too high, most of all in the magnets Fe and FeSn, at 1.7 and 2.6 times the measured."}, "notes": ["BoltzTraP2 interpolated the bands from 646 irreducible k-points. The sums over the Fermi surface are at 300 K, without spin–orbit coupling. The plasma frequency is Drude's, unscreened. All electrons are taken to have one mean free path λ, which isn't calculated. Correlations that make electrons heavier are left out."], "structure": {"cell": {"a": 4.74, "b": 4.597, "c": 10.7, "beta": 91.88}, "sites": [["Ba", "2e", 0.2369, 0.25, 0.2472], ["Ir", "2e", 0.2632, 0.25, 0.6295], ["Ir", "2e", 0.8134, 0.25, 0.0059], ["Sn", "2e", 0.7528, 0.25, 0.5021], ["Sb", "2e", 0.295, 0.25, 0.8812]], "relaxed_in": "r²SCAN", "starting_structure": "a calculated one from the Open Quantum Materials Database"}, "values": {"plasma_frequency_eV": 3.46, "rms_fermi_velocity_1e5_m_per_s": 3.9, "resistivity_times_mean_free_path_1e-16_ohm_m2": 17.5, "lowest_plasma_frequency_eV": 2.17, "highest_plasma_frequency_eV": 4.45, "resistivity_times_mean_free_path_along_best_axis_1e-16_ohm_m2": 10.7, "resistivity_times_mean_free_path_along_worst_axis_1e-16_ohm_m2": 39.9}, "ground_state": {"method": "r²SCAN", "program": "dft", "energy_above_hull_meV_per_atom": 76, "magnetic_order": "none"}, "notes_on_the_results": {"notes": ["The plasma frequency is 4.45 eV along b, 3.36 at 6° from a and 2.17 at 6° from the normal to the ab plane, with a root mean square of 3.46. On their own k-mesh, these sums have 0.70 states per eV and atom at the Fermi level.", "The resistivity times λ is 10.7 × 10⁻¹⁶ Ω m² along b, 18.6 at 8° from a and 39.9 at 8° from the normal to the ab plane, with a harmonic mean of 17.5."]}, "run_times": {"this_property": ["r²SCAN single point with band energies, 5 runs (10 atoms, 196 k-points): from 15 s (bands at 88 k-points) to 31 s (bands at 646 k-points) on 16 vCPUs (AMD EPYC), summing to 1.7 min.", "BoltzTraP2, band interpolation and Boltzmann transport, 3 runs (10 atoms): from 5 s (8 bands, 88 irreducible k-points) to 6 s (9 bands, 646 irreducible k-points) on 4 vCPUs (AMD EPYC), summing to 17 s.", "Together these used 28 vCPU-minutes."]}}